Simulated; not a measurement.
{"formula": "CaLaNiPd", "space_group": "Amm2", "property": "relaxed structure and formation energy", "method": {"name": "r²SCAN", "program": "dft", "known_error": "On alloys and other crystals with few anions or none in our tests, it missed measured formation enthalpies by 0.05 eV per atom and volumes by 1.5% on average. Its competing phases and elements may have used any of our builds. Put on one zero, their energies agreed within 0.13 meV per atom in nine of ten, but about one magnetic run in fifty ended in another state."}, "notes": ["A learned potential took the relaxation's first steps, and DFT finished it. No distortion of lower symmetry was looked for, except any that an order of spins or orbitals brings, so the crystal may be unstable against one.", "The hull is built from a list of measured and predicted phases of these elements, in the same method. Most of those were relaxed by a learned potential and then loosely by DFT, which in a few left the potential's cell as it was.", "In our tests the cohesive energies of 22 transition metals missed by 0.4 eV per atom on average, and a compound carries its elements' errors in proportion.", "The states at the Fermi level are averaged over about 0.1 eV.", "Our list of phases has no other structure of this formula, so none was compared."], "values": {"formation_energy_eV_per_atom": -0.472, "energy_above_hull_meV_per_atom": 48, "cohesive_energy_eV_per_atom": 4.16, "band_gap_eV": 0.0, "states_at_fermi_level_per_eV_per_atom": 0.56, "unenhanced_sommerfeld_coefficient_mJ_per_K2_per_mol_of_atoms": 1.31, "density_g_per_cm3": 6.14, "volume_Å3_per_atom": 23.26, "magnetic_order": "none", "dimensions_of_bonding": 3, "is_polar": true, "nearest_neighbours_Å": {"Ni–Pd": 2.66, "La–Ni": 2.98, "Ca–Pd": 3.0}, "neighbours": {"Ca": "4 Pd at 3.00 Å, 3 Ni (2 at 3.12 and 1 at 3.15 Å) and 6 La (2 at 3.74 and 4 at 3.80 Å)", "La": "4 Ni at 2.98 Å, 3 Pd (2 at 3.06 and 1 at 3.23 Å), 6 Ca (2 at 3.74 and 4 at 3.80 Å) and 2 La at 3.99 Å", "Ni": "2 Pd at 2.66 Å (104° apart), 4 La at 2.98 Å and 3 Ca (2 at 3.12 and 1 at 3.15 Å)", "Pd": "2 Ni at 2.66 Å (104° apart), 4 Ca at 3.00 Å and 3 La (2 at 3.06 and 1 at 3.23 Å)"}, "shortest_distances_of_other_pairs_Å": {"Ca–Ca": 3.99, "Ni–Ni": 3.99, "Pd–Pd": 3.99}, "lowest_mixture_of_other_formulas": [{"formula": "La7Ni16", "space_group": "I-42m", "share_of_atoms": 0.359, "formation_energy_eV_per_atom": -0.278, "structure_is_from": "the Materials Project"}, {"formula": "Ca7Pd3", "space_group": "Pnma", "share_of_atoms": 0.344, "formation_energy_eV_per_atom": -0.503, "structure_is_by_analogy": true}, {"formula": "LaPd", "space_group": "Cmcm", "share_of_atoms": 0.281, "formation_energy_eV_per_atom": -0.844, "structure_is_from": "the Materials Project"}, {"formula": "Ca3Pd2", "space_group": "R-3", "share_of_atoms": 0.016, "formation_energy_eV_per_atom": -0.621, "structure_is_from": "the Materials Project"}], "energy_above_that_mixture_meV_per_atom": 48}, "structure": {"cell": {"a": 4.2, "b": 3.991, "c": 11.102}, "sites": [["Ca", "2a", 0, 0, 0], ["La", "2b", 0.5, 0, 0.2783], ["Ni", "2a", 0, 0, 0.7165], ["Pd", "2b", 0.5, 0, 0.5694]], "relaxed_in": "r²SCAN", "before_relaxation": {"source": "a calculated one from the Alexandria database", "space_group": "Amm2", "cell": {"a": 4.265, "b": 4, "c": 11.086}, "sites": [["Ca", "2a", 0, 0, 0], ["La", "2b", 0.5, 0, 0.2788], ["Ni", "2a", 0, 0, 0.7178], ["Pd", "2b", 0.5, 0, 0.568]]}}, "notes_on_the_results": {"notes": ["The formation energy is relative to fcc Ca, double hcp La, ferromagnetic fcc Ni and fcc Pd (ferromagnetic in r²SCAN, unlike the real metal; the moments lower that metal by about 10 meV per Pd atom).", "No lower state came from starting with parallel spins."]}, "run_times": {"relaxation_and_ground_state": ["The learned potential PET-OMat, first guess at the structure, which DFT may not use (4 atoms): 9 s on 4 vCPUs (AMD EPYC).", "r²SCAN single point, 4 runs (4 atoms): from 8 s (420 k-points, light settings) to 17 s (420 k-points, spin-polarised, light settings) on 4 vCPUs (AMD EPYC), summing to 48 s.", "r²SCAN relaxation (4 atoms, 400 k-points, 6 steps): 20 s on 4 vCPUs (AMD EPYC).", "r²SCAN relaxation (4 atoms, 2,304 k-points, 7 steps): 27 s on 16 vCPUs (AMD EPYC).", "r²SCAN single point with band energies (4 atoms, 480 k-points, bands at 358 k-points): 20 s on 4 vCPUs (AMD EPYC).", "Together these used 14 vCPU-minutes."]}}